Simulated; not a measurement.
{"formula": "Sr6Sc2Al4O15", "space_group": "C2", "property": "point defect", "of": {"defect": "N on O's site", "site": ["O", "4c", 0.2383, 0.3012, 0.2278]}, "method": {"name": "DD-RSH-CAM supercell at one k-point, with the atoms held where r²SCAN left them after a search in PBEsol, and corrected for its size", "program": "VASP 6.6.1, with our DFT code for the band gap and the permittivities, and pydefect 0.10.1 for the correction", "known_error": "Four deep acceptors' levels were 0.4 to 1.2 eV deeper than measured."}, "notes": ["Each charge's spin was chosen at a k-point that splits degenerate levels, and in PBEsol unless another came close there, so a higher one may be the true one. Only the nearest neighbours are listed, so longer bonds may be left out.", "In our tests on nine oxides of Zn, Cd or main-group metals, DD-RSH-CAM's gap was always wider than the measured one, by 0.7 eV on average. So this gap may be too wide, and levels may lie nearer one edge or both than is given.", "The remaining notes are on the crystal's structure and ground state.", "The gap in r²SCAN is typically 20 to 30% too narrow, by our tests."], "caution": "Some of these results are doubtful; see the notes after them.", "values": {"host_band_gap_eV": 7.46, "stable_charges": [1, 0, -1], "transition_levels": [{"charges": "+1/0", "above_valence_band_eV": 2.59, "below_conduction_band_eV": 4.86}, {"charges": "0/-1", "above_valence_band_eV": 3.79, "below_conduction_band_eV": 3.67}]}, "structure": {"cell": {"a": 17.215, "b": 5.626, "c": 7.559, "beta": 91.33}, "sites": [["Sr", "2a", 0, 0, 0], ["Sr", "2b", 0, 0.9401, 0.5], ["Sr", "4c", 0.1621, 0.5464, 0.9722], ["Sr", "4c", 0.1736, 0.5268, 0.4983], ["Sc", "4c", 0.1583, 0.0263, 0.2489], ["Al", "4c", 0.0153, 0.5007, 0.2283], ["Al", "4c", 0.1923, 0.0352, 0.7552], ["O", "2a", 0, 0.4846, 0], ["O", "4c", 0.0549, 0.2225, 0.2779], ["O", "4c", 0.0707, 0.6064, 0.6894], ["O", "4c", 0.0874, 0.7222, 0.2537], ["O", "4c", 0.1401, 0.03, 0.9535], ["O", "4c", 0.1616, 0.0296, 0.5303], ["O", "4c", 0.2383, 0.3012, 0.2278], ["O", "4c", 0.2472, 0.3006, 0.7664]], "relaxed_in": "r²SCAN", "starting_structure": "a guess, made by putting other elements into another crystal's structure, and relaxing or resizing it with learned potentials"}, "ground_state": {"method": "r²SCAN", "program": "our DFT code", "energy_above_hull_meV_per_atom": 0, "magnetic_order": "none"}, "notes_on_the_results": {"notes": ["Charges from +1 to −1 were calculated, in a supercell of 108 atoms whose images lie 11.7 Å apart. There, at one mean-value k-point, away from Γ, VASP relaxed 13 defect structures with PBEsol, and then, with r²SCAN, the best at each charge that the defect held. A relaxation stops, often at its first step in the second functional, once it is predicted to gain under 4 meV more in the first or 8 meV in the second, and that gain is counted. One that runs out of steps may have up to 50 meV left. The size correction (after Kumagai and Oba) uses a static permittivity of 13.2 to 18.2 by axis. Of three sites it is on the one that is lowest at a charge of −1, by 0.10 and 0.41 eV in PBEsol. Its other charges were started only there, and on another site its levels may differ. Of the eight sites that O has, only three were calculated.", "VASP then ran DD-RSH-CAM on three of the defect's structures and on the perfect cell, with the atoms held. Those are the states that were stable in r²SCAN or might become so, and the hybrid hasn't tested any other charge. The valence-band top is the perfect cell's highest level, moved by r²SCAN's step from its k-point to the true top, and the gap of 7.5 eV is DD-RSH-CAM's by our DFT code. DD-RSH-CAM's share of exact exchange falls from 100% at short range to 30% at long range, which is the inverse of the crystal's electronic permittivity, and is half way between at 0.3 Å.", "As the Fermi level rises through the gap, the defect's charge goes from +1 to 0, then −1. (+1/0) lies 2.59 eV above the valence-band top and 4.86 eV below the conduction-band bottom. (0/−1) lies 3.79 eV above the valence-band top and 3.67 eV below the conduction-band bottom.", "Counting from the valence-band top, the study from r²SCAN's energies, in HSE06's gap of 5.8 eV, has (+1/0) at 1.38 eV; (0/−1) at 2.42 eV. That puts (+1/0) 4.39 eV and (0/−1) 3.36 eV below HSE06's conduction-band bottom.", "At a charge of −1, it has 1 Al at 1.81 Å, 1 Sc at 2.01 Å and 3 Sr at 2.65 to 2.68 Å, where O had 1 Al at 1.78 Å, 1 Sc at 2.08 Å and 3 Sr at 2.67 to 2.72 Å. At a charge of 0, with one unpaired electron and 80% of the atoms' spin on one N, it has 1 Al at 1.85 Å, 1 Sc at 2.15 Å and 2 Sr at 2.72 Å, where O had 1 Al at 1.78 Å, 1 Sc at 2.08 Å and 2 Sr at 2.67 to 2.72 Å. At a charge of +1, with two unpaired electrons and 78% of the atoms' spin on one N, it has 1 Al at 1.90 Å, 1 Sc at 2.25 Å and 2 Sr at 2.73 to 2.81 Å, where O had 1 Al at 1.78 Å, 1 Sc at 2.08 Å and 2 Sr at 2.68 Å.", "At a charge of +1, DD-RSH-CAM leaves a force of 0.8 eV/Å, net of any in the perfect cell, on an atom, so that state might gain up to some tenths of an eV by relaxing."]}, "run_times": {"this_property": ["Our DFT code, r²SCAN DFPT permittivity and Born charges with their ground state (27 atoms, 24 k-points, further k-points of its own for the field's response): 16 s on 16 vCPUs (AMD EPYC).", "Our DFT code, RPA@r²SCAN dielectric matrix at one q-point with its ground state (27 atoms, 3 k-points, 1,527 empty bands, 150 eV screening cutoff): 4.3 min on 16 vCPUs (Intel Xeon).", "Our DFT code, DD-RSH-CAM single point (27 atoms, 15 k-points): 3.4 min on 16 vCPUs (Intel Xeon).", "Our DFT code, DD-RSH-CAM's screened stand-in single point with band energies (27 atoms, 15 k-points, bands at 2 k-points): 93 s on 16 vCPUs (Intel Xeon).", "Our DFT code, r²SCAN single point (27 atoms, 24 k-points): 25 s on 4 vCPUs (Intel Xeon).", "Our DFT code, HSE06 single point with band energies (27 atoms, 15 k-points, bands at 2 k-points): 97 s on 16 vCPUs (Intel Xeon).", "Our DFT code, r²SCAN single point with band energies (27 atoms, 50 k-points, bands at 4 k-points): 13 s on 16 vCPUs (Intel Xeon).", "Our DFT code, r²SCAN DFPT Γ-point phonons, permittivity and Born charges with their ground state (27 atoms, 24 k-points, further k-points of its own for the field's response): 82 s on 16 vCPUs (Intel Xeon).", "pydefect, finite-size charge corrections, 14 runs: 2 to 3 s each on 4 vCPUs (Intel Xeon), summing to 32 s.", "Its runs, timed or not, include those on the perfect crystal, and the semilocal search for the defect's structures."]}}